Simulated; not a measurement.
{"title": "Selective deposition: binding and first reactions of aniline on Ru(0001), with a quarter layer of O in hcp hollows (2×2)", "notation": "A star marks what is bound to the surface.", "series": [{"series": "Selective deposition: aniline on each surface", "what_changes": "the surface"}, {"series": "Selective deposition: each inhibitor on Ru(0001), with a quarter layer of O in hcp hollows (2×2)", "what_changes": "the inhibitor"}], "method": {"slab": "The slab was cut from the bulk crystal, with 4 atomic layers. The lowest 2 are held at the bulk's places. For this record DFT relaxed all but the 32 held atoms of the slab's 68 (Ru₆₄O₄), in a periodic cell of 10.79 by 10.79 Å at 120° (1.01 nm²) that is 27.5 Å high.", "dft": "Plane-wave PAW DFT, with a cutoff of 540 eV (around which the plane waves fade out), a 3×3 mesh of k-points shifted from Γ by 0.5 and 0.5 of a step, Gaussian smearing of 0.2 eV and a dipole correction. Each gas is one molecule in a box, at the same cutoff. Structures were converged on r²SCAN+rVV10's own forces, to 0.03 eV/Å unless a doubt says otherwise, by our optimiser, in which a learned potential only chooses the next point. Each energy is then a single point with a search for lower electronic states, magnetic ones included. The values in optB88-vdW, rev-vdW-DF2 and RPBE are such single points on r²SCAN+rVV10's structures, and not those methods' own minima or saddles. RPBE has no dispersion term, so can put a state that dispersion binds, as it does a large adsorbed molecule, far too high.", "search_for_poses": "Poses of the whole molecule were proposed by the learned potential PET-MAD-S 1.6.0 and another learned potential, from 240 starts and by brief heating. DFT relaxed 6 of the lowest. The bound state is the lowest that stayed whole, of those and of the reactions' own starts, and a lower one may exist.", "search_for_reactions": "The sorts of reaction were chosen by rule, from the molecule's groups and the face's sites. Each was searched with the potential PET-MAD (PET-MAD-S 1.6, learned from r²SCAN without spin), with D3(BJ) added, from many docked starts at a few sites of each kind and from the lowest poses, by climbing from half-made bonds and by driving them. DFT followed the likeliest paths of the likeliest sorts, going by their tops and by how firmly their products are held. A product is its own path's, and a lower one may lie at another site. A saddle has a negative curvature in DFT, and was followed down on both sides. No barrier was searched for between the gas, the bound state and a path's own start. A lower path, or another reaction altogether, may exist.", "warnings": "The optimiser's points go through the program's interface for dynamics, which can warn of a trajectory's energy whenever the search jumps to an unrelated structure. A real change of electronic state at a given structure shows against its single point, and is then listed as a doubt.", "states": "All of these are r²SCAN+rVV10's, unless a key names another method. An atom's number is its place in the cell, and a bonded neighbour is any atom within about 1.3 times the sum of the covalent radii, which at a saddle can be a mere contact. Energies count from the surface before the step, with any arriving gas far away. An imaginary wavenumber is from DFT's curvature along a direction that the optimiser's model gave, so its size is a lower limit. Where a molecule has no bound empty level, its LUMO is a state of its box. A d band's centre is taken from 10 eV below the Fermi level to 5 eV above. The dipole is the whole cell's, and is positive where its positive end is on top. Lists of vibrations hold the other atoms still, and so can give a smaller imaginary one. Positions are those of the molecule and the atoms that hold it, with the vacuum along +z."}, "known_errors": ["This method's transition states missed our check against measurements: r²SCAN+rVV10 put 18 of 19, mostly of small molecules on silicon and metals, lower against the gas than experiments do, and was off by 0.38 eV on average (76% of their mean size, or 3.7 decades in a rate at 250 °C), and rev-vdW-DF2 by 0.30 eV (59%). A second check judged r²SCAN+rVV10's mean errors by pass marks that we fixed beforehand. Its measurements are mostly of small molecules, and its desorptions mostly of weakly bound ones, near 200 K. The 55 free-energy barriers to desorption from metals were 22% off, mostly too high, which passes, but is no better than guessing one value for all (rev-vdW-DF2 was 30% off, mostly too low, and misses). Without Au and Ag r²SCAN+rVV10's error is 32%, which would miss. The 31 on bare oxides and graphite were 18% off, which passes (rev-vdW-DF2 was 29% off, and misses). The 20 prefactors of desorption were 1.5 decades off, mostly too high, which only just passes, but is no better than guessing one value for all. The 16 free-energy barriers to a first reaction on metals were 26% off, mostly too low, which misses (rev-vdW-DF2 was 26% off, mostly too low, and misses). The 14 free-energy barriers to a layer's decomposition on metals were 51% off, mostly too high, which misses, and is no better than guessing one value for all (rev-vdW-DF2 was 50% off, and misses). The worst was four times too high, in a perfect layer that left its fragments no free site, and 3 more layers gave no value. The 10 chances that a precursor reacts at a collision were 4.2 decades off, too high in 8, which misses, and is no better than guessing one value for all (rev-vdW-DF2 was 4.0 decades off, too high in 8, and misses). About half of those references are our estimates from the dose that saturates a face, whereas the calculation is for its best site. The 12 chances that H₂ or CH₄ reacts at a collision with a metal were 1.6 decades off, too high in 12, which passes (rev-vdW-DF2 was 1.0 decades off, too high in 10, and passes). The 43 full layers' densities were 27% off, which misses. On metals the outcome was right for 42 of 43 molecules that react on heating, and 18 of 27 that leave whole, which misses. Another 5 of its slowest cases hadn't ended. No rate was checked for a precursor of Mo, Ru or Hf, on a native oxide, or for any precursor on a layer.", "In r²SCAN+rVV10, 39 bound states moved by 0.02 eV on average (1% of the binding), and by 0.2 eV at most. The tops of 34 fastest reactions moved by 0.11 eV (11% of the barrier): four were lower by 0.1 to 0.5 eV, and three were higher, the worst by 0.8 and 1.2 eV. Once a slower reaction's top fell by 0.5 eV, which made it the fastest. Both searches share their potentials and their rules for sites, so they can miss the same path.", "Outside the rates, energies are electronic ones, extrapolated to no smearing, with no zero-point, thermal or entropy terms and no spin–orbit coupling. They hold for this slab and coverage, and the slab's size wasn't varied for this case.", "The face is one ideal slab, without steps, defects or impurities other than any that its description names, and it carries one such molecule in each cell.", "These are calculated steps on ideal slabs, and no forecast of whether or where a film grows, even where the methods agree. A rule that we built on such steps called 22 of 50 published cases of selective deposition rightly (44%), where always saying “no selectivity” gets 25."], "binding": {"value": {"quantity": "adsorption energy, which is negative where it binds. With its sign turned it's the barrier to desorption, if none lies in the way of adsorption", "eV": {"r²SCAN+rVV10": -1.77, "optB88-vdW": -1.64, "rev-vdW-DF2": -1.55, "RPBE": -0.3}, "agreement": "The slab's 3 methods with dispersion agree on the sign, and span 0.22 eV, or 12% of r²SCAN+rVV10's value. RPBE, without dispersion, has the same sign as r²SCAN+rVV10."}, "relaxed_poses_above_the_lowest_in_r²SCAN+rVV10_eV": "0.00, 0.00, 0.05 (it reacted), 0.43, 0.58, 0.67 (it reacted). These are the relaxations' own energies, before any search for a lower magnetic state.", "held_by": "1 bond between its N and the face's Ru", "shortest_distances_Å": {"its N to the face's Ru": 2.24}, "states": {"the surface alone": {"bonded_neighbours_Å": {"Ru54": "9 Ru at 2.55 to 2.70"}, "bader_charges_e": {"Ru54": -0.01}, "work_function_eV": 5.29, "d_band_centres_from_the_fermi_level_eV": {"Ru54": -1.7}, "dipole_e_Å": -0.09}, "the free molecule": {"bonded_neighbours_Å": {"N69": "H76 1.01, H77 1.01, C70 1.39", "H76": "N69 1.01"}, "bader_charges_e": {"N69": -1.15, "H76": 0.39}, "homo_lumo_gap_eV": {"r²SCAN+rVV10": 4.29}}, "the bound molecule": {"bonded_neighbours_Å": {"Ru54": "N69 2.24, 9 Ru at 2.59 to 2.73", "N69": "H76 1.02, H77 1.02, C70 1.43, Ru54 2.24", "H76": "N69 1.02"}, "bader_charges_e": {"Ru54": 0.13, "N69": -1.13, "H76": 0.42, "sum over the atoms from the gas": 0.17}, "work_function_eV": 4.37, "dipole_e_Å": 0.42}}, "vibrations": {"method": "r²SCAN+rVV10, harmonic, with imaginary wavenumbers written as negative", "moving_atoms": "C6H7N", "zero_point_energy_less_the_reactants_eV": 0.07, "wavenumbers_per_cm": [3480, 3400, 3190, 3175, 3166, 3144, 3143, 1633, 1630, 1615, 1521, 1500, 1382, 1364, 1245, 1195, 1181, 1169, 1094, 1060, 1047, 1016, 999, 972, 902, 830, 819, 761, 708, 655, 626, 550, 528, 415, 369, 356, 190, 111, 87, 82, 50, 20]}, "positions_Å": "Ru54 2.69 3.10 12.33; N69 2.70 2.84 14.55; C70 2.70 4.01 15.38; C71 3.91 4.59 15.74; C72 3.91 5.78 16.46; C73 2.71 6.38 16.82; C74 1.50 5.78 16.47; C75 1.49 4.60 15.75; H76 1.87 2.27 14.73; H77 3.52 2.27 14.73; H78 4.85 4.13 15.45; H79 4.85 6.24 16.74; H80 2.71 7.32 17.37; H81 0.56 6.24 16.75; H82 0.56 4.13 15.46"}, "reactions": [{"sort": "scission of one of its C–H bonds on the face's metal atoms", "equation": "aniline → C₆H₆N* + H*, by C–H scission, on the face's metal atoms", "reacting_bonds": {"where_the_path's_search_began": "at a C bonded to two C and one H, over one Ru atom", "bonds_to_break": ["C71–H78"], "pairs_that_the_search_drew_together": ["H78–Ru64", "C71–Ru64"]}, "outcome": "One saddle was found on the path. The product has a lower form, which a learned potential found and DFT relaxed, and the way to it wasn't calculated. The reaction energy is that form's.", "values": [{"quantity": "barrier, from the bound molecule to the highest saddle", "eV": {"r²SCAN+rVV10": 1.07, "optB88-vdW": 1.22, "rev-vdW-DF2": 1.07, "RPBE": 1.37}, "agreement": "The slab's 3 methods with dispersion span 0.15 eV, or 14% of r²SCAN+rVV10's value."}, {"quantity": "energy of the highest saddle, from the reactants apart", "eV": {"r²SCAN+rVV10": -0.71, "optB88-vdW": -0.43, "rev-vdW-DF2": -0.47, "RPBE": 1.07}, "agreement": "The slab's 3 methods with dispersion agree on the sign, and span 0.28 eV, or 39% of r²SCAN+rVV10's value. RPBE, without dispersion, has the opposite sign to r²SCAN+rVV10."}, {"quantity": "reaction energy with all the products on the surface, from the reactants apart", "eV": {"r²SCAN+rVV10": -1.18, "optB88-vdW": -0.97, "rev-vdW-DF2": -1.02, "RPBE": 0.44}, "agreement": "The slab's 3 methods with dispersion agree on the sign, and span 0.21 eV, or 18% of r²SCAN+rVV10's value. RPBE, without dispersion, has the opposite sign to r²SCAN+rVV10."}], "states": [{"state": "the path's start", "is": "a minimum", "energy_eV": -1.35, "lengths_Å": {"C71–H78": 1.09, "H78–Ru64": 2.62, "C71–Ru64": 2.72}, "bonded_neighbours_Å": {"Ru64": "9 Ru at 2.58 to 2.73", "C71": "H78 1.09, C72 1.40, C70 1.41", "H78": "C71 1.09"}, "bader_charges_e": {"Ru64": 0.02, "C71": -0.09, "H78": 0.06, "sum over the atoms from the gas": 0.22}, "work_function_eV": 3.97, "dipole_e_Å": 0.64, "other_bonds_since_the_reactants": "Ru52–N69 formed"}, {"state": "the saddle", "is": "a saddle", "energy_eV": -0.71, "lengths_Å": {"C71–H78": 1.61, "H78–Ru64": 1.68, "C71–Ru64": 2.15}, "imaginary_wavenumber_per_cm": 868, "bonded_neighbours_Å": {"Ru64": "H78 1.68, C71 2.15, 9 Ru at 2.64 to 2.76", "C71": "C70 1.41, C72 1.41, Ru64 2.15", "H78": "Ru64 1.68"}, "bader_charges_e": {"Ru64": 0.12, "C71": -0.17, "H78": -0.04, "sum over the atoms from the gas": -0.09}, "work_function_eV": 4.14, "dipole_e_Å": 0.55, "other_bonds_since_the_reactants": "Ru52–N69 formed"}, {"state": "the path's end", "is": "a minimum", "energy_eV": -0.95, "lengths_Å": {"C71–H78": 2.3, "H78–Ru64": 1.78, "C71–Ru64": 2.11}, "bonded_neighbours_Å": {"Ru64": "H78 1.78, C71 2.11, 9 Ru at 2.63 to 2.78", "C71": "C70 1.40, C72 1.41, Ru64 2.11", "H78": "Ru64 1.78, Ru59 1.88, Ru63 1.91"}, "bader_charges_e": {"Ru64": 0.2, "C71": -0.17, "H78": -0.2, "sum over the atoms from the gas": -0.33}, "work_function_eV": 4.27, "dipole_e_Å": 0.48, "other_bonds_since_the_reactants": "Ru52–N69, Ru59–H78 and Ru63–H78 formed"}, {"state": "the settled product", "bonded_neighbours_Å": {"Ru64": "C71 2.09, 9 Ru at 2.59 to 2.75", "C71": "C70 1.40, C72 1.41, Ru64 2.09", "H78": "Ru59 1.84, Ru58 1.87, Ru63 1.95"}, "bader_charges_e": {"Ru64": 0.16, "C71": -0.2, "H78": -0.23}, "work_function_eV": 4.48, "dipole_e_Å": 0.37}], "vibrations_at_its_top": {"method": "r²SCAN+rVV10, harmonic, with imaginary wavenumbers written as negative", "moving_atoms": "C6H7NORu", "zero_point_energy_less_the_reactants_eV": -0.11, "wavenumbers_per_cm": [3481, 3374, 3187, 3168, 3154, 3141, 1696, 1606, 1594, 1574, 1473, 1451, 1344, 1292, 1218, 1183, 1182, 1132, 1077, 1068, 1011, 987, 940, 848, 813, 746, 714, 644, 629, 598, 565, 547, 520, 481, 439, 423, 367, 274, 272, 223, 204, 188, 171, 132, 110, 75, 33, -875]}, "positions_Å": {"the saddle": "Ru52 8.10 7.89 12.48; Ru64 5.40 7.82 12.41; N69 7.95 8.34 14.62; C70 6.64 8.60 15.18; C71 5.47 8.18 14.53; C72 4.27 8.35 15.24; C73 4.22 9.02 16.46; C74 5.38 9.52 17.03; C75 6.59 9.29 16.39; H76 8.61 9.06 14.91; H77 8.29 7.44 14.96; H78 5.47 6.78 13.73; H79 3.35 7.94 14.84; H80 3.26 9.16 16.95; H81 5.35 10.07 17.96; H82 7.52 9.64 16.84", "the settled product": "Ru52 8.09 7.82 12.34; Ru58 5.35 3.14 12.37; Ru59 4.11 5.40 12.37; Ru63 6.76 5.40 12.36; Ru64 5.42 7.77 12.35; N69 7.97 7.57 14.48; C70 6.76 8.03 15.13; C71 5.55 8.01 14.42; C72 4.42 8.35 15.19; C73 4.50 8.76 16.51; C74 5.73 8.84 17.15; C75 6.87 8.45 16.45; H76 8.79 7.98 14.92; H77 8.06 6.55 14.59; H78 5.36 4.64 13.48; H79 3.43 8.32 14.74; H80 3.59 9.03 17.04; H81 5.81 9.17 18.17; H82 7.84 8.47 16.93"}}, {"sort": "scission of its N–H bond at the face's O", "equation": "aniline → NHPh* + H*, by N–H scission, with the H going to the face's O", "reacting_bonds": {"where_the_path's_search_began": "with the molecule's H brought to an O atom bonded to three Ru, and its N to a Ru atom bonded to one O and nine Ru", "bonds_to_form": ["H76–O68"], "bonds_to_break": ["N69–H76"], "pairs_that_the_search_drew_together": ["N69–Ru55"]}, "outcome": "Two saddles were found on the path.", "doubts": ["Some of these results are doubtful; see the notes after them."], "values": [{"quantity": "barrier, from the bound molecule to the highest saddle", "eV": {"r²SCAN+rVV10": 0.93, "optB88-vdW": 0.99, "rev-vdW-DF2": 0.91, "RPBE": 1.14}, "agreement": "The slab's 3 methods with dispersion span 0.08 eV, or 9% of r²SCAN+rVV10's value."}, {"quantity": "energy of the highest saddle, from the reactants apart", "eV": {"r²SCAN+rVV10": -0.85, "optB88-vdW": -0.65, "rev-vdW-DF2": -0.64, "RPBE": 0.84}, "agreement": "The slab's 3 methods with dispersion agree on the sign, and span 0.21 eV, or 25% of r²SCAN+rVV10's value. RPBE, without dispersion, has the opposite sign to r²SCAN+rVV10."}, {"quantity": "reaction energy with all the products on the surface, from the reactants apart", "eV": {"r²SCAN+rVV10": -1.05, "optB88-vdW": -0.83, "rev-vdW-DF2": -0.84, "RPBE": 0.63}, "agreement": "The slab's 3 methods with dispersion agree on the sign, and span 0.22 eV, or 21% of r²SCAN+rVV10's value. RPBE, without dispersion, has the opposite sign to r²SCAN+rVV10."}], "states": [{"state": "saddle 2", "is": "a saddle", "energy_eV": -0.85, "lengths_Å": {"H76–O68": 0.96, "N69–H76": 3.76, "N69–Ru55": 2.04}, "angles_deg": {"N69–H76–O68": 84}, "imaginary_wavenumber_per_cm": 87, "bonded_neighbours_Å": {"Ru55": "N69 2.04, 9 Ru at 2.58 to 2.80", "O68": "H76 0.96, Ru59 2.17, Ru60 2.18, Ru64 2.19", "N69": "H77 1.01, C70 1.37, Ru55 2.04", "H76": "O68 0.96"}, "bader_charges_e": {"Ru55": 0.22, "O68": -1.16, "N69": -1.18, "H76": 0.6, "sum over the atoms from the gas": 0.26}, "work_function_eV": 4.1, "dipole_e_Å": 0.57, "other_bonds_since_the_reactants": "Ru54–C75 and Ru64–O68 formed, and Ru55–O68 parted"}, {"state": "the path's end", "is": "a minimum", "energy_eV": -1.05, "lengths_Å": {"H76–O68": 0.96, "N69–H76": 4.37, "N69–Ru55": 2.14}, "bonded_neighbours_Å": {"Ru55": "N69 2.14, 9 Ru at 2.55 to 2.80", "O68": "H76 0.96, Ru59 2.18, Ru64 2.18, Ru60 2.19", "N69": "H77 1.02, C70 1.40, Ru55 2.14, Ru50 2.17", "H76": "O68 0.96"}, "bader_charges_e": {"Ru55": 0.17, "O68": -1.16, "N69": -1.14, "H76": 0.6, "sum over the atoms from the gas": 0.28}, "work_function_eV": 3.99, "dipole_e_Å": 0.63, "other_bonds_since_the_reactants": "Ru50–N69, Ru54–C75, Ru54–H82 and Ru64–O68 formed, and Ru55–O68 parted"}], "notes_on_the_results": {"doubts": ["At saddle 2 none of the step's own bonds is clearly forming or breaking: each is either well beyond a bond's length or little changed by the unstable mode, in which N69 moves most. So it's either a very loose saddle or that of another motion on the way, such as a group's turning. Values that rest on it are this path's, and a better path may lie lower."]}}, {"sort": "a reaction in which its C bonds to the face's O", "equation": "aniline → C₆H₇N*, with new covalent bonds", "reacting_bonds": {"where_the_path's_search_began": "as in a pose that reacted while it was relaxed", "bonds_to_form": ["C71–O66"], "pairs_that_the_search_drew_together": ["C70–Ru51", "C75–Ru51", "N69–Ru56", "C73–Ru62", "C74–Ru62", "C72–Ru63"]}, "outcome": "One saddle was found on the path. The product has a lower form, which a learned potential found and DFT relaxed, and the way to it wasn't calculated. The reaction energy is that form's.", "values": [{"quantity": "barrier, from the bound molecule to the highest saddle", "eV": {"r²SCAN+rVV10": 1.16, "optB88-vdW": 1.23, "rev-vdW-DF2": 1.04, "RPBE": 1.78}, "agreement": "The slab's 3 methods with dispersion span 0.19 eV, or 16% of r²SCAN+rVV10's value."}, {"quantity": "energy of the highest saddle, from the reactants apart", "eV": {"r²SCAN+rVV10": -0.62, "optB88-vdW": -0.41, "rev-vdW-DF2": -0.51, "RPBE": 1.48}, "agreement": "The slab's 3 methods with dispersion agree on the sign, and span 0.21 eV, or 34% of r²SCAN+rVV10's value. RPBE, without dispersion, has the opposite sign to r²SCAN+rVV10."}, {"quantity": "reaction energy with all the products on the surface, from the reactants apart", "eV": {"r²SCAN+rVV10": -1.77, "optB88-vdW": -1.31, "rev-vdW-DF2": -1.53, "RPBE": 0.62}, "agreement": "The slab's 3 methods with dispersion agree on the sign, and span 0.46 eV, or 26% of r²SCAN+rVV10's value. RPBE, without dispersion, has the opposite sign to r²SCAN+rVV10."}], "notes": ["Where two minima follow each other on the path, the saddle between them wasn't located. They can differ in conformation or in bonding."], "states": [{"state": "the saddle", "is": "a saddle", "energy_eV": -0.62, "lengths_Å": {"C71–O66": 1.79, "C70–Ru51": 2.26, "C75–Ru51": 2.22, "N69–Ru56": 2.28, "C73–Ru62": 2.99, "C74–Ru62": 2.34, "C72–Ru63": 3.3}, "imaginary_wavenumber_per_cm": 450, "bonded_neighbours_Å": {"Ru51": "C75 2.22, C70 2.26, 9 Ru at 2.60 to 2.81", "Ru56": "N69 2.28, 9 Ru at 2.58 to 2.78", "Ru62": "C74 2.34, 9 Ru at 2.60 to 2.76", "Ru63": "O66 2.10, 9 Ru at 2.55 to 2.79", "O66": "Ru52 2.03, Ru63 2.10, Ru64 2.28", "N69": "H77 1.02, H76 1.02, C70 1.47, Ru56 2.28", "C70": "C75 1.43, C71 1.47, N69 1.47, Ru51 2.26", "C71": "H78 1.09, C72 1.43, C70 1.47", "C72": "H79 1.08, C73 1.37, C71 1.43", "C73": "H80 1.08, C72 1.37, C74 1.43", "C74": "H81 1.09, C73 1.43, C75 1.46, Ru62 2.34", "C75": "H82 1.09, C70 1.43, C74 1.46, Ru51 2.22"}, "bader_charges_e": {"Ru51": 0.12, "Ru56": 0.12, "Ru62": 0.08, "Ru63": 0.21, "O66": -0.91, "N69": -1.07, "C70": 0.2, "C71": 0.18, "C72": 0.0, "C73": -0.03, "C74": -0.12, "C75": -0.12, "sum over the atoms from the gas": 0.09}, "work_function_eV": 3.95, "dipole_e_Å": 0.65, "other_bonds_since_the_reactants": "Ru64–O66 formed, and Ru51–O66 parted"}, {"state": "the settled product", "bonded_neighbours_Å": {"Ru51": "C70 2.16, C75 2.23, 9 Ru at 2.58 to 2.80", "Ru56": "N69 2.25, 9 Ru at 2.59 to 2.76", "Ru62": "C74 2.28, C73 2.50, 9 Ru at 2.62 to 2.77", "Ru63": "C72 2.16, 9 Ru at 2.57 to 2.80", "O66": "C71 1.40, Ru52 2.01", "N69": "H76 1.02, H77 1.02, C70 1.46, Ru56 2.25", "C70": "C75 1.42, C71 1.52, N69 1.46, Ru51 2.16", "C71": "H78 1.11, O66 1.40, C70 1.52, C72 1.52", "C72": "H79 1.09, C73 1.44, C71 1.52, Ru63 2.16", "C73": "H80 1.09, C74 1.42, C72 1.44, Ru62 2.50", "C74": "H81 1.08, C73 1.42, C75 1.47, Ru62 2.28", "C75": "H82 1.09, C70 1.42, C74 1.47, Ru51 2.23"}, "bader_charges_e": {"Ru51": 0.12, "Ru56": 0.14, "Ru62": 0.09, "Ru63": 0.13, "O66": -1.06, "N69": -1.09, "C70": 0.2, "C71": 0.64, "C72": -0.14, "C73": -0.11, "C74": -0.11, "C75": -0.13}, "work_function_eV": 4.04, "dipole_e_Å": 0.6}]}, {"sort": "scission of its N–H bond on the face's metal atoms", "equation": "aniline → NHPh* + H*, by N–H scission, on the face's metal atoms", "reacting_bonds": {"where_the_path's_search_began": "with the molecule's H brought to a Ru atom bonded to one O and nine Ru, and its N to a Ru atom bonded to nine Ru", "bonds_to_break": ["N69–H76"], "pairs_that_the_search_drew_together": ["H76–Ru60", "N69–Ru56"]}, "outcome": "One saddle was found on the path.", "values": [{"quantity": "barrier, from the bound molecule to the highest saddle", "eV": {"r²SCAN+rVV10": 1.49, "optB88-vdW": 1.49, "rev-vdW-DF2": 1.41, "RPBE": 1.47}, "agreement": "The slab's 3 methods with dispersion span 0.08 eV, or 5% of r²SCAN+rVV10's value."}, {"quantity": "energy of the highest saddle, from the reactants apart", "eV": {"r²SCAN+rVV10": -0.28, "optB88-vdW": -0.15, "rev-vdW-DF2": -0.13, "RPBE": 1.17}, "agreement": "The slab's 3 methods with dispersion agree on the sign, and span 0.15 eV, or 54% of r²SCAN+rVV10's value. RPBE, without dispersion, has the opposite sign to r²SCAN+rVV10."}, {"quantity": "reaction energy with all the products on the surface, from the reactants apart", "eV": {"r²SCAN+rVV10": -1.06, "optB88-vdW": -0.89, "rev-vdW-DF2": -0.86, "RPBE": 0.44}, "agreement": "The slab's 3 methods with dispersion agree on the sign, and span 0.20 eV, or 19% of r²SCAN+rVV10's value. RPBE, without dispersion, has the opposite sign to r²SCAN+rVV10."}], "states": [{"state": "the saddle", "is": "a saddle", "energy_eV": -0.28, "lengths_Å": {"N69–H76": 1.54, "H76–Ru60": 1.9, "N69–Ru56": 2.09}, "imaginary_wavenumber_per_cm": 1212, "bonded_neighbours_Å": {"Ru56": "H76 1.99, N69 2.09, 9 Ru at 2.58 to 2.74", "Ru60": "H76 1.90, O68 2.00, 9 Ru at 2.55 to 2.87", "N69": "H77 1.02, C70 1.39, Ru56 2.09", "H76": "Ru60 1.90, Ru56 1.99"}, "bader_charges_e": {"Ru56": 0.22, "Ru60": 0.24, "N69": -1.13, "H76": 0.07, "sum over the atoms from the gas": -0.16}, "work_function_eV": 4.68, "dipole_e_Å": 0.25}, {"state": "the path's end", "is": "a minimum", "energy_eV": -1.06, "lengths_Å": {"N69–H76": 3.31, "H76–Ru60": 1.9, "N69–Ru56": 1.99}, "bonded_neighbours_Å": {"Ru56": "N69 1.99, 9 Ru at 2.62 to 2.73", "Ru60": "H76 1.90, O68 2.00, 9 Ru at 2.57 to 2.85", "N69": "H77 1.02, C70 1.38, Ru56 1.99", "H76": "Ru61 1.87, Ru57 1.90, Ru60 1.90"}, "bader_charges_e": {"Ru56": 0.26, "Ru60": 0.33, "N69": -1.13, "H76": -0.23, "sum over the atoms from the gas": -0.42}, "work_function_eV": 4.57, "dipole_e_Å": 0.31, "other_bonds_since_the_reactants": "Ru57–H76 and Ru61–H76 formed"}]}], "other_sorts_that_were_searched": [{"sort": "scission of one of its C–H bonds at the face's O", "equation": "aniline → C₆H₆N* + H*, by C–H scission, with the H going to the face's O", "outcome": "The potential ranked it behind those above, so DFT didn't follow it."}], "rates": {"about": "Rates are by transition-state theory, from each named method's energies on r²SCAN+rVV10's structures, with a value for each temperature. The spread is the range of the methods' logarithms. rev-vdW-DF2 and optB88-vdW are close kin, so their agreement shows little. Gases are ideal, with their translation, rigid rotation, symmetry number and spin. Calculated vibrations are r²SCAN+rVV10's harmonic ones, of the whole molecule and of the surface's light atoms that it engages. A small imaginary one counts as real, and any under 50 cm⁻¹ is raised to that. Estimated vibrations come from a rule of ours, which turns a gas's rigid motions into soft vibrations and is fitted to calculated ones, so their prefactors are only typical ones. On 919 calculated states, most of them outside that fit, it misses the free energy's thermal part by 12% on average (about 13-fold in a rate at 280 °C), and by far more with bulky ligands, so it's shifted to match a like calculated state where there is one. Every site is taken to cover 0.2 nm², to match the calculated one, to ignore its neighbours and to trap each molecule that strikes it while it's empty. Desorption follows from that by detailed balance. “At once” marks a constant over kT/h, about 10¹³ s⁻¹, where this theory fails and no spread is given. A reaction's rate is how fast an unreacted site is converted for good, if that were its only reaction. A product can fall back until its by-product leaves, or until a further step uses it up, which is assumed to take a second. Only the time that a site spends unreacted is counted, so a rate can exceed that step's. An H atom that splits off an arriving molecule on a metal is assumed not to return. The rate includes the wait for a molecule, so it can't exceed the collisions, and methods that all reach that limit may still differ on the barrier. Tunnelling, other conformers and a weakly bound molecule's free gliding are left out, so the spread isn't the whole error. These are single steps on an ideal face, and not rates of growth.", "celsius": [150, 250, 350, 450], "gas_pressure_Pa": 10, "log10_collisions_with_a_site_per_second": [4.4, 4.4, 4.3, 4.3], "the_whole_molecule": {"vibrations": "calculated", "entropy_of_adsorption_J_per_mol_K_at_250_C_and_1_bar": -187, "desorption": {"log10_prefactor_per_second_at_250_C": 17.9, "arrhenius_activation_energy_eV_at_250_C": {"r²SCAN+rVV10": 1.65, "rev-vdW-DF2": 1.42, "optB88-vdW": 1.52}, "log10_rate_constant_per_second": {"r²SCAN+rVV10": [-1.8, 2.0, 4.5, 6.3], "rev-vdW-DF2": [0.9, 4.2, 6.4, 7.9], "optB88-vdW": [-0.2, 3.2, 5.6, 7.3], "spread": [2.7, 2.2, 1.9, 1.6]}}, "log10_share_of_sites_taken_if_it_did_not_react": {"r²SCAN+rVV10": [0.0, 0.0, -0.4, -2.0], "rev-vdW-DF2": [0.0, -0.2, -2.0, -3.6], "optB88-vdW": [0.0, 0.0, -1.3, -2.9], "spread": [0.0, 0.2, 1.6, 1.6]}}, "reactions": [{"equation": "aniline → C₆H₆N* + H*, by C–H scission, on the face's metal atoms", "note": "By r²SCAN+rVV10 at 150 °C its H could return within a second, so its rate holds only if that H is carried off.", "vibrations": "calculated", "over_its_transition_state_from_the_bound_molecule": {"log10_prefactor_per_second_at_250_C": 12.6, "arrhenius_activation_energy_eV_at_250_C": {"r²SCAN+rVV10": 0.92, "rev-vdW-DF2": 0.93, "optB88-vdW": 1.07}, "log10_rate_constant_per_second": {"r²SCAN+rVV10": [1.7, 3.8, 5.2, 6.2], "rev-vdW-DF2": [1.6, 3.7, 5.1, 6.2], "optB88-vdW": [-0.1, 2.3, 4.0, 5.2], "spread": [1.8, 1.5, 1.2, 1.0]}}, "log10_reverse_rate_constant_per_second": {"r²SCAN+rVV10": [7.2, 8.4, 9.1, 9.7], "rev-vdW-DF2": [6.3, 7.6, 8.5, 9.1], "optB88-vdW": [6.4, 7.7, 8.5, 9.2], "spread": [0.9, 0.8, 0.6, 0.6]}, "log10_chance_that_a_colliding_molecule_reacts_before_it_leaves": {"r²SCAN+rVV10": [0.0, 0.0, -0.1, -0.4], "rev-vdW-DF2": [-0.1, -0.6, -1.3, -1.8], "optB88-vdW": [-0.2, -0.9, -1.6, -2.0], "spread": [0.2, 0.9, 1.5, 1.6]}, "log10_rate_per_site_per_second_if_it_were_the_only_reaction": {"r²SCAN+rVV10": [1.7, 3.7, 4.2, 3.9], "rev-vdW-DF2": [1.6, 3.4, 3.1, 2.6], "optB88-vdW": [-0.1, 2.3, 2.7, 2.3], "spread": [1.8, 1.4, 1.5, 1.6]}}, {"equation": "aniline → NHPh* + H*, by N–H scission, with the H going to the face's O", "note": "By r²SCAN+rVV10 at 150 °C its product mostly falls back, so its rate rests on the assumed further step, and would be higher if that is quicker.", "vibrations": "calculated and estimated", "over_its_transition_state_from_the_bound_molecule": {"log10_prefactor_per_second_at_250_C": 12.6, "log10_rate_constant_per_second": {"r²SCAN+rVV10": [2.7, 4.6, 5.9, 6.8], "rev-vdW-DF2": [3.0, 4.8, 6.1, 7.0], "optB88-vdW": [1.9, 4.0, 5.4, 6.4], "spread": [1.1, 0.8, 0.7, 0.6]}}, "log10_rate_per_site_per_second_if_it_were_the_only_reaction": {"r²SCAN+rVV10": [-7.6, -6.2, -5.7, -6.7], "rev-vdW-DF2": [-7.4, -6.3, -7.2, -8.2], "optB88-vdW": [-8.7, -7.1, -7.3, -8.2], "spread": [1.3, 0.9, 1.6, 1.5]}}, {"equation": "aniline → C₆H₇N*, with new covalent bonds", "note": "By r²SCAN+rVV10 at 250 °C its product mostly falls back, so its rate rests on the assumed further step, and would be higher if that is quicker.", "vibrations": "calculated and estimated", "over_its_transition_state_from_the_bound_molecule": {"log10_prefactor_per_second_at_250_C": 11.9, "log10_rate_constant_per_second": {"r²SCAN+rVV10": [-1.0, 1.4, 3.1, 4.3], "rev-vdW-DF2": [0.4, 2.6, 4.1, 5.2], "optB88-vdW": [-1.8, 0.8, 2.6, 3.9], "spread": [2.2, 1.8, 1.5, 1.3]}}, "log10_rate_per_site_per_second_if_it_were_the_only_reaction": {"r²SCAN+rVV10": [-1.0, 0.6, 0.1, -1.7], "rev-vdW-DF2": [0.3, 0.3, -1.7, -3.4], "optB88-vdW": [-3.0, -2.5, -3.4, -4.9], "spread": [3.3, 3.1, 3.5, 3.2]}}, {"equation": "aniline → NHPh* + H*, by N–H scission, on the face's metal atoms", "note": "By r²SCAN+rVV10 at 150 °C its H could return within a second, so its rate holds only if that H is carried off.", "vibrations": "calculated and estimated", "over_its_transition_state_from_the_bound_molecule": {"log10_prefactor_per_second_at_250_C": 12.6, "log10_rate_constant_per_second": {"r²SCAN+rVV10": [-3.4, -0.3, 1.7, 3.3], "rev-vdW-DF2": [-2.4, 0.4, 2.4, 3.8], "optB88-vdW": [-3.4, -0.3, 1.8, 3.3], "spread": [1.0, 0.7, 0.7, 0.5]}}, "log10_rate_per_site_per_second_if_it_were_the_only_reaction": {"r²SCAN+rVV10": [-3.4, -0.3, 1.3, 1.2], "rev-vdW-DF2": [-2.4, 0.2, 0.4, 0.2], "optB88-vdW": [-3.4, -0.3, 0.5, 0.3], "spread": [1.0, 0.5, 0.9, 1.0]}}]}, "run_times": ["placing of the adsorbate's starts, by geometry alone: 3 s on 4 vCPUs (AMD EPYC).", "relaxations with a learned potential, and not DFT, 2 runs (82 atoms): 3 to 36 s each on one shared H100.", "anneals by molecular dynamics, and relaxations with a learned potential, and not DFT, 5 runs (82 atoms): 26 to 73 s each on one shared H100.", "search for poses with the learned potential PET-MAD-S 1.6.0 and D3 (82 atoms): 1,245 s on 16 vCPUs (AMD EPYC).", "r²SCAN+rVV10 relaxation, with the learned potential PET-MAD choosing the steps, 15 runs (68 to 82 atoms): 125 to 738 s each on 16 vCPUs (AMD EPYC, Intel Xeon).", "r²SCAN+rVV10 single point, with a search for lower electronic states, 25 runs (68 to 82 atoms): 733 to 3,561 s each on 16 vCPUs (AMD EPYC, Intel Xeon).", "r²SCAN+rVV10 relaxation of a molecule in the DFT code, with the learned potential PET-MAD choosing the steps (14 atoms): 25 s on 8 vCPUs (AMD EPYC).", "r²SCAN+rVV10 single point of a molecule in the DFT code, with a search for lower electronic states (14 atoms): 39 s on 8 vCPUs (AMD EPYC).", "search for the step's paths with the learned potential PET-MAD and D3(BJ), 4 runs (82 atoms): 1,615 to 2,882 s each on 16 vCPUs (AMD EPYC, Intel Xeon).", "r²SCAN+rVV10 search for saddles and their ends in the DFT code, with the learned potential PET-MAD choosing the steps, 4 runs (82 atoms): 1,616 to 2,224 s each on 32 vCPUs (AMD EPYC).", "rev-vdW-DF2 single point, with a search for lower electronic states, 4 runs (68 to 82 atoms): 309 to 519 s each on 16 vCPUs (AMD EPYC, Intel Xeon).", "optB88-vdW single point, with a search for lower electronic states, 4 runs (68 to 82 atoms): 267 to 451 s each on 16 vCPUs (AMD EPYC, Intel Xeon).", "RPBE single point, with a search for lower electronic states, 4 runs (68 to 82 atoms): 223 to 996 s each on 16 vCPUs (AMD EPYC, Intel Xeon).", "rev-vdW-DF2 single point of a molecule in the DFT code, with a search for lower electronic states (14 atoms): 20 s on 8 vCPUs (AMD EPYC).", "optB88-vdW single point of a molecule in the DFT code, with a search for lower electronic states (14 atoms): 19 s on 8 vCPUs (AMD EPYC).", "RPBE single point of a molecule in the DFT code, with a search for lower electronic states (14 atoms): 17 s on 8 vCPUs (AMD EPYC).", "rev-vdW-DF2 single points on 3 structures in the DFT code, with a search for lower electronic states, 3 runs (82 atoms): 934 to 1,530 s each on 16 vCPUs (AMD EPYC, Intel Xeon).", "optB88-vdW single points on 3 structures in the DFT code, with a search for lower electronic states, 3 runs (82 atoms): 1,020 to 3,169 s each on 16 vCPUs (AMD EPYC, Intel Xeon).", "RPBE single points on 3 structures in the DFT code, with a search for lower electronic states, 3 runs (82 atoms): 1,146 to 2,576 s each on 16 vCPUs (AMD EPYC, Intel Xeon).", "rev-vdW-DF2 single points on 4 structures in the DFT code, with a search for lower electronic states (82 atoms): 1,914 s on 16 vCPUs (Intel Xeon).", "optB88-vdW single points on 4 structures in the DFT code, with a search for lower electronic states (82 atoms): 3,234 s on 16 vCPUs (Intel Xeon).", "RPBE single points on 4 structures in the DFT code, with a search for lower electronic states (82 atoms): 2,531 s on 16 vCPUs (Intel Xeon).", "r²SCAN+rVV10 force constants by finite differences in the DFT code, 9 runs (68 to 82 atoms): 547 to 3,966 s each on 16 vCPUs (AMD EPYC, Intel Xeon).", "r²SCAN+rVV10 force constants by finite differences in the DFT code (14 atoms): 373 s on 8 vCPUs (AMD EPYC)."]}